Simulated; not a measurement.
{"formula": "Ti8RhCu3", "space_group": "P4/mmm", "property": "Bader charges", "method": {"name": "r²SCAN, with Bader's analysis of the density", "program": "our DFT code", "known_error": "In our tests on over 100 crystals, our DFT code's and VASP's mean charges of an element differed by 0.01 e in the median, and by about 0.3 e at most, in perchlorates, where our DFT code's match a calculation with all the electrons."}, "notes": ["A Bader charge is not an oxidation state: in a salt it's usually smaller, and in an alloy it also counts how the atoms share the space.", "Our own script averages the atoms' charges, and gives any maximum of the density on a bond between two like atoms of a non-metal or metalloid to those atoms.", "Electrons between the atoms, as in an electride, count as an atom's unless the density has a maximum there."], "caution": "Some of these results are doubtful; see the notes after them.", "structure": {"cell": {"a": 2.979, "c": 20.631}, "sites": [["Ti", "2g", 0, 0, 0.1668], ["Ti", "2g", 0, 0, 0.3291], ["Ti", "2h", 0.5, 0.5, 0.0787], ["Ti", "2h", 0.5, 0.5, 0.4191], ["Rh", "1a", 0, 0, 0], ["Cu", "1b", 0, 0, 0.5], ["Cu", "2h", 0.5, 0.5, 0.2475]], "relaxed_in": "r²SCAN", "starting_structure": "a calculated one, made by putting other elements into a structure from the Materials Project or the Crystallography Open Database and relaxing it with the learned potential PET-OMat"}, "values": {"mean_charges_e": {"Ti": null, "Rh": -1.6, "Cu": -1.2}, "mean_basin_volumes_Å3": {"Ti": 12.9, "Rh": 20.6, "Cu": 18.3}, "electrons_outside_the_atoms_per_formula_unit": null}, "ground_state": {"method": "r²SCAN", "program": "our DFT code", "energy_above_hull_meV_per_atom": 11, "magnetic_order": "none"}, "notes_on_the_results": {"notes": ["The density has maxima away from the nuclei, whose 1.05 electrons per formula unit belong to no atom.", "Some are so faint that a small change of the density could remove them. Ti has +0.78 e with them and about +0.65 without, so its charge is not settled.", "The basins leave out 3% of the cell, where the density is under 0.001 electrons per bohr³ or belongs to no atom."]}, "run_times": {"this_property": ["Our DFT code, r²SCAN single point with Bader charges (12 atoms, 576 k-points): 76 s on 4 vCPUs (AMD EPYC)."]}}